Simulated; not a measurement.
{"step": "Ga• + HCl → Ga–Cl + H", "site": "a dangling bond on Ga, backed by three As", "place": "1.2 Å into the In₀.₅Ga₀.₅As from interface 1, the upper (110) face of In₀.₅Ga₀.₅As under Al₂O₃", "stack": "Al₂O₃ on In₀.₅Ga₀.₅As(110)", "series": ["a molecule that passivates one dangling bond and frees an H atom (at H110, a dangling bond on Ga, backed by three As) in a stack of Al₂O₃ on In₀.₅Ga₀.₅As(110), by the molecule", "the step X• + HCl → X–Cl + H (X is the site's own atom), at the dangling bonds in a stack of Al₂O₃ on In₀.₅Ga₀.₅As(110)"], "model": "The clean cell has 262 atoms and is 11.8 × 12.5 Å in the plane. It repeats 18 Å of In₀.₅Ga₀.₅As and 12 Å of amorphous Al₂O₃, with no vacuum. The cell is a periodic stack of 18 Å of In₀.₅Ga₀.₅As(110), at its own r²SCAN lattice in the plane, and 12 Å of amorphous Al₂O₃, of about 3.2 g/cm³. The alloy is ordered, with In and Ga in alternate (110) planes, and Ga in the outer ones. The channel's two faces have 8 Ga–O, 4 As–Al, 2 Ga–H and 2 As–H bonds. The film has just enough oxygen to close every shell. The learned potentials NEP89 and PET-MAD melted the film and cooled it over about 110 ps, with restraints that kept the faces' chosen bonds, the layers and a small dipole, and kept it from crystallising. It was chosen from several such quenches for a clean gap and a weak field in the channel, in r²SCAN. r²SCAN made and undid 12 defects in it, to let it settle, and relaxed its atoms and its period. A real interface has many local structures, and this is only one model. Its faces' As was allowed to bond to the film's metal but not to O, which sets a large dipole. Six As and two Ga atoms there are threefold. In HSE06 the film's bands, and probably its defects' levels with them, lie 1.5 eV lower against the channel than on a cation-terminated (001) face, and the barrier for electrons is 1.2 eV in place of 2.8. Measured barriers are nearer the latter.", "method": "Plane-wave PAW DFT, with waves that fade out about a cutoff of 510 eV and end at 561, the one k-point (¼, ¼, ¼) and 0.01 eV of Gaussian smearing. A model of springs sketched routes for this step, with its possible partners and the sides from which they meet. PET-MAD and another learned potential followed those, and proposed 2 routes. The meta-GGA r²SCAN took a single point at each one's top, and relaxed the ends of each, with all atoms free in a fixed lattice.", "no_result": "No barrier could be calculated, as no route that was tried had both two stable ends and a converged band.", "each_route_in_r²SCAN": ["Its start relaxed to the end's bonds, or most of the way.", "Its start relaxed to the end's bonds, or most of the way."], "what_one_route's_ends_relaxed_to_in_r²SCAN": {"start": [{"atom": "Cl263", "bonds_angstrom": {"Al210": 2.35}}, {"atom": "H264", "bonds_angstrom": {"As105": 1.505}}, {"atom": "Ga100", "bonds_angstrom": {"As89": 2.414, "As102": 2.426, "As99": 2.468}, "bond_angles_degrees": [107.7, 122.9, 127.1]}], "end": [{"atom": "Cl263", "bonds_angstrom": {"Ga100": 2.398, "Al210": 2.446}, "bond_angles_degrees": [122.6]}, {"atom": "H264", "bonds_angstrom": {"Ga106": 1.834, "In94": 2.06}, "bond_angles_degrees": [140.8]}, {"atom": "Ga100", "bonds_angstrom": {"Cl263": 2.398, "As89": 2.405, "As102": 2.462, "As99": 2.47}, "bond_angles_degrees": [85.8, 94.3, 103.5, 119.6, 123.0, 125.6]}]}, "run_times": ["r²SCAN relaxation (262 atoms): 150 s on 16 vCPUs (AMD EPYC).", "r²SCAN single point with a search for lower states in the DFT code (262 atoms): 126 s on 32 vCPUs (AMD EPYC).", "sketches of the reaction's routes from a model of springs: 4 s on 2 vCPUs (AMD EPYC).", "searches for saddles and their ends with a learned potential, and not DFT (263 atoms): 45 s on one shared H100.", "search of the reaction's routes with the learned potential PET-MAD (263 atoms): 1,591 s on 16 vCPUs (AMD EPYC).", "r²SCAN single point, 2 runs (263 atoms): 105 to 278 s each on 32 vCPUs (AMD EPYC, Intel Xeon).", "r²SCAN relaxation of a reaction's end in the DFT code, 6 runs (263 atoms): 284 to 478 s each on 32 vCPUs (AMD EPYC, AMD EPYC 9755, Intel Xeon)."]}